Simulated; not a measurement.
{"formula": "NaCN", "space_group": "Pmmn", "property": "lattice thermal conductivity", "of": {"temperature_K": 300}, "method": {"name": "the phonons' Boltzmann equation with three-phonon, four-phonon and isotope scattering, and wave-like tunnelling between branches, on forces from r²SCAN", "program": "The DFT code, phono3py 4.13 and FourPhonon 1.3, with our own scripts for the force constants", "known_error": "In our tests near 300 K, some in PBEsol, crystals that were too anharmonic for this method or had imaginary modes came out at 0.3 to 4 times the measured value."}, "notes": ["The crystal is taken as perfectly ordered, and any mixing of its elements on one kind of site, as in a solid solution, would usually lower the conductivity, and greatly if their masses differ widely.", "Wavevectors q are in the reciprocal axes of the conventional cell.", "The remaining notes are on the crystal's structure and ground state.", "The gap in r²SCAN is typically 20 to 30% too narrow, by our tests."], "caution": "Some of these results are doubtful; see the notes after them.", "structure": {"origin_choice": 2, "cell": {"a": 3.604, "b": 5.392, "c": 4.853}, "sites": [["Na", "2a", 0.25, 0.25, 0.2147], ["C", "2b", 0.25, 0.75, 0.3768], ["N", "2b", 0.25, 0.75, 0.1361]], "relaxed_in": "r²SCAN", "starting_structure": "a calculated one from the Materials Project"}, "values": {"conductivity_W_per_m_K": null}, "ground_state": {"method": "r²SCAN", "program": "dft", "energy_above_hull_meV_per_atom": 191, "magnetic_order": "none"}, "notes_on_the_results": {"notes": ["The conductivity isn't settled, since the calculation gives its phonons a mean width of 98.7% of their frequencies, counting none as over 100%, which is too wide for the method, whose limit is 8%. That width may be the method's error, since the crystal has stiff bonds, with phonons up to 2151 cm⁻¹, and where such bonds swing, as in a molecular ion, this method can overstate four-phonon scattering. Without four-phonon scattering, whose calculated rates are unsure once they are so high, the mean width would be 4.6%. The fitted force constants give no imaginary phonon.", "The solution itself came to 1.88 W/(m K), as a mean over directions. That and the figures below may be far off, and count as no values. In our tests, crystals that were too anharmonic mostly came out at 0.4 to 0.9 times their measured conductivities, but CuI at 4 times. The force constants were fitted to the forces in 156 randomly displaced supercells, with Born charges found by perturbation theory with r²SCAN.", "By direction, the solution came to 0.07 W/(m K) along a, 0.07 along b and 5.51 along c.", "The heat capacity is 2.21 MJ/(m³ K). In displacements as large as classical thermal motion's, the cubic forces are 21% of the harmonic ones. The strongest bonds set that figure, which says little of a loosely held atom. Over all the modes, most of which carry little heat, the phonons' widths are on average 98.7% of their frequencies, and would be 4.6% without four-phonon scattering. Four-phonon collisions make 80% of the scattering of those that carry the heat.", "Half of the heat is carried by phonons below 53 cm⁻¹, and nine tenths below 155, in a spectrum that reaches 2151 and whose widest gap runs from 298 to 2146. Half is carried by free paths of over 1.0 nm, in modes that hold 0.21% of the heat capacity. Half is carried by phonons that are faster than 2.6 km/s, and half by those that live longer than 0.32 ps. These medians follow whichever modes still carry the heat, so more scattering can raise them. Those figures are of the mean over directions. In the worst one, half of the heat is carried by modes that hold 0.01% of the heat capacity, and the carriers' velocities have a median component that way of 2.4 km/s, and their lifetimes a median of 1.8 ps. In the best, those are 0.46%, 2.2 km/s and 0.05 ps.", "By frequency, in steps of 25 cm⁻¹ from zero, the shares of the heat are 15, 33, 25, 10, 4, 2, 2, 3 and 3%, with 3% above 225. By branch, counted from the lowest at each wavevector, the first 6 carry 26, 32, 27, 2, 1 and 2%, and the other 12 together 11%.", "These are the 8 modes with the largest shares of the heat on this mesh of 2,057 wavevectors, each with its number of equivalent wavevectors, its frequency, speed and lifetime, and their joint share: branch 2 at q = (0, 1/11, 0), ×2, 14 cm⁻¹, 2.4 km/s, 11 ps, 12.2%; branch 3 at q = (0, 1/11, 0), ×2, 27 cm⁻¹, 4.8 km/s, 1.9 ps, 8.4%; branch 3 at q = (2/17, 0, 0), ×2, 55 cm⁻¹, 4.9 km/s, 1.1 ps, 4.0%; branch 3 at q = (2/17, 1/11, 0), ×4, 58 cm⁻¹, 4.7 km/s, 0.52 ps, 3.2%; branch 2 at q = (1/17, 1/11, 1/11), ×8, 32 cm⁻¹, 3.4 km/s, 0.42 ps, 3.1%; branch 2 at q = (1/17, 2/11, 0), ×4, 36 cm⁻¹, 3.2 km/s, 0.99 ps, 2.9%; branch 1 at q = (3/17, 0, 0), ×2, 40 cm⁻¹, 2.4 km/s, 3.2 ps, 2.4%; branch 2 at q = (0, 2/11, 1/11), ×4, 42 cm⁻¹, 4.4 km/s, 0.32 ps, 1.7%. The modes nearest Γ also stand for the longer waves that the mesh misses, so their shares, and those of the lowest frequencies, depend on the mesh. The four-phonon rates are sampled at random, so the lifetime and share of a mode that is scattered mostly that way can be far off.", "It would be 99% higher without four-phonon scattering, the same with one isotope of each element, and the same by relaxation times. Tunnelling between modes gives 98% of it, or 1.8 W/(m K), which is left out of the shares of the heat above. In grains of 100 nm, whose walls scatter every phonon, it is 1.88 W/(m K), or 100% as much. That includes 1.8 W/(m K) of tunnelling, which was calculated again with the walls' scattering added to the modes' widths. Of the heat in those grains, tunnelling aside, half is carried below 54 cm⁻¹ and nine tenths below 164, and the lowest three branches carry 83%. With tunnelling, the conductivity within such a grain is 0.07 W/(m K) along a, 0.07 along b and 5.51 along c. Tunnelling isn't calculated again for the mean values without four-phonon scattering and with one isotope of each element, but is held at 1.8 W/(m K).", "By the fitted force constants, the lowest optical mode at Γ is 85 cm⁻¹, moving the atoms mostly along a, with 71% of its kinetic energy on C and 23% on N; and the lowest mode of the waves that double the cell, at q = (0, 1/2, 0), is 54 cm⁻¹, moving the atoms mostly along c, with 45% of its kinetic energy on Na, 31% on N and 24% on C. A mode can be low because its atoms are heavy, so these shares needn't show which atom is held most loosely.", "At 300 K its phonons are strongly damped. Heat then also shifts their frequencies, which is left out, and can change the value by a third or more. The widths and the four-phonon share may be too high, and the conductivity too low, since the crystal has stiff bonds, with phonons up to 2151 cm⁻¹, and where such bonds swing, as in a molecular ion, this method can overstate four-phonon scattering.", "A separate calculation of its harmonic spectrum, by frozen waves, found no imaginary mode at its own wavevectors.", "The remaining notes are on the crystal's structure and ground state.", "Learned potentials relaxed some other structures of this formula and put them higher, and DFT didn't calculate them, so one may still be lower."]}, "run_times": {"this_property": ["Drawing of randomly displaced supercells: 1 s on 4 vCPUs (Intel Xeon).", "r²SCAN single point, 160 runs: from 4 s (18 atoms, 2×2×2 k-mesh) to 13 s (30 atoms, 16 k-points) on 4 vCPUs, summing to 20 min.", "r²SCAN DFPT permittivity and Born charges with their ground state (6 atoms, 120 k-points, further k-points of its own for the field's response): 11 s on 4 vCPUs (AMD EPYC).", "phono3py and FourPhonon, phonon Boltzmann transport with three-phonon scattering and randomly sampled four-phonon processes, after a fit of force constants to given forces (6 atoms, 2,057 three-phonon q-points): 4.2 min on 16 vCPUs (AMD EPYC).", "Together these used 2.5 vCPU-hours."]}}